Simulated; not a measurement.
{"formula": "YMgSn", "space_group": "P-62m", "property": "relaxed structure and formation energy", "method": {"name": "r²SCAN", "program": "dft", "known_error": "On alloys and other crystals with few anions or none in our tests, it missed measured formation enthalpies by 0.05 eV per atom and volumes by 1.5% on average. Its competing phases and elements may have used any of our builds. Put on one zero, their energies agreed within 0.13 meV per atom in nine of ten, but about one magnetic run in fifty ended in another state."}, "notes": ["A learned potential took the relaxation's first steps, and DFT finished it. No distortion of lower symmetry was looked for, except any that an order of spins or orbitals brings, so the crystal may be unstable against one.", "The values with spin–orbit coupling rest on a further run, with no atom moved and the spins started along c. All the others leave it out.", "The hull is built from a list of measured and predicted phases of these elements, in the same method. Most of those were relaxed by a learned potential and then loosely by DFT, which in a few left the potential's cell as it was.", "In our tests the cohesive energies of 22 transition metals missed by 0.4 eV per atom on average, and a compound carries its elements' errors in proportion.", "The states at the Fermi level are averaged over about 0.1 eV.", "A label such as Sn1 counts that element's sites, in the structure's order.", "The formation energy is relative to hcp Y (ferromagnetic in r²SCAN, unlike the real metal; the moments lower that metal by about 40 meV per Y atom), hcp Mg and grey Sn.", "r²SCAN puts grey tin, the reference for Sn, about 0.1 eV per atom too far below white tin, the metal (against the real difference in Mehl et al., arXiv:2010.07168). So a metal's formation energy can be about 0.1 eV too high for each Sn atom, as our fit to measured intermetallics also finds, with a wide scatter. That changes its energy above the hull only where elemental Sn is a competing phase.", "r²SCAN can give a metal moments that are too large, or that the real one lacks, and can choose the wrong order."], "structure": {"cell": {"a": 7.717, "c": 4.445}, "sites": [["Y", "3f", 0.4051, 0, 0], ["Mg", "3g", 0.7489, 0, 0.5], ["Sn", "1a", 0, 0, 0], ["Sn", "2d", "1/3", "2/3", 0.5]], "relaxed_in": "r²SCAN", "before_relaxation": {"source": "a calculated one from the Alexandria database", "space_group": "P-62m", "cell": {"a": 7.725, "c": 4.457}, "sites": [["Y", "3f", 0.4056, 0, 0], ["Mg", "3g", 0.7517, 0, 0.5], ["Sn", "1a", 0, 0, 0], ["Sn", "2d", "1/3", "2/3", 0.5]]}}, "values": {"formation_energy_eV_per_atom": -0.608, "energy_above_hull_meV_per_atom": 70, "cohesive_energy_eV_per_atom": 3.64, "band_gap_eV": 0.0, "states_at_fermi_level_per_eV_per_atom": 0.46, "unenhanced_sommerfeld_coefficient_mJ_per_K2_per_mol_of_atoms": 1.08, "density_g_per_cm3": 5.04, "volume_Å3_per_atom": 25.47, "magnetic_order": "ferromagnetic", "kind_of_order_is_decided_in_this_method": true, "net_moment_μB_per_formula_unit": 0.86, "formation_energy_with_spin_orbit_eV_per_atom": -0.61, "band_gap_with_spin_orbit_eV": 0.0, "states_at_fermi_level_with_spin_orbit_per_eV_per_atom": 0.46, "dimensions_of_bonding": 3, "is_polar": false, "nearest_neighbours_Å": {"Mg–Sn": 2.94, "Y–Sn": 3.13}, "neighbours": {"Y": "5 Sn (1 at 3.13 and 4 at 3.23 Å) and 6 Mg (2 at 3.46 and 4 at 3.52 Å)", "Mg": "4 Sn (2 at 2.94 and 2 at 2.95 Å), 2 Mg at 3.36 Å and 6 Y (2 at 3.46 and 4 at 3.52 Å)", "Sn1": "6 Mg at 2.95 Å and 3 Y at 3.13 Å", "Sn2": "3 Mg at 2.94 Å and 6 Y at 3.23 Å"}, "lowest_mixture_of_other_formulas": [{"formula": "Y2MgSn2", "space_group": "P4/mbm", "share_of_atoms": 0.833, "formation_energy_eV_per_atom": -0.734, "structure_is_by_analogy": true}, {"formula": "Mg", "share_of_atoms": 0.167}], "energy_above_that_mixture_meV_per_atom": 4}, "notes_on_the_results": {"notes": ["The crystal lies 70 meV per atom above another structure of this formula, one built by analogy with a form of TbMgSn, in space group I4/mmm. That structure has a formation energy of −0.678 eV per atom and 25.6 Å³ per atom, and is listed with 6 atoms in its primitive cell. On its own mesh of k-points, that structure's gap is zero in r²SCAN."]}, "run_times": {"relaxation_and_ground_state": ["The learned potential PET-MAD, first guess at the structure, which DFT may not use (9 atoms): 15 s on 4 vCPUs (AMD EPYC).", "r²SCAN single point, 8 runs: from 17 s (9 atoms, 200 k-points, light settings) to 92 s (9 atoms, 539 k-points, spin-polarised) on 4 vCPUs (Intel Xeon), summing to 8.4 min.", "r²SCAN single point, 6 runs (spin-polarised): from 38 s (18 atoms, 100 k-points, light settings) to 2.1 min (18 atoms, 210 k-points) on 16 vCPUs (Intel Xeon), summing to 7.1 min.", "r²SCAN relaxation, 5 runs (spin-polarised): from 18 s (9 atoms, 225 k-points, 4 steps) to 5.0 min (36 atoms, 147 k-points, 5 steps) on 16 vCPUs (Intel Xeon), summing to 11 min.", "r²SCAN single point with band energies (9 atoms, 588 k-points, bands at 116 k-points, spin-polarised): 46 s on 16 vCPUs (Intel Xeon).", "r²SCAN single point with density of states (9 atoms, 112 k-points, 896-point k-mesh for the density of states, spin-polarised): 41 s on 16 vCPUs (Intel Xeon).", "r²SCAN+SOC single point with density of states (9 atoms, 112 k-points, 896-point k-mesh for the density of states): 48 s on 16 vCPUs (Intel Xeon).", "Together these used 6.0 vCPU-hours."]}}